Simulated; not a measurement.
{"series": "Ions by the loss of Cl from HfCl(OH)ₙ, in the gas", "what_changes": "the number of OH ligands, n", "about": "These values are gathered from the members' own records, and the series may have further members that aren't given here. A pair of members is compared in the methods that have both. The methods disagree on it if two put it in opposite orders, each by more than any stated margin, and it's otherwise too close to tell if one is within that margin. Signs are counted likewise. A percentage is null where the mean size is within the margin. Agreement between methods doesn't show that they're right.", "quantities": [{"quantity": "the threshold at 0 K of dissociative attachment, with the electron on what is lost, in eV", "methods_and_checks": ["A threshold is the least energy that an electron has to bring for the parts at rest, with no barrier or resonance calculated, and a negative one means that the step gives out energy. Single points in PySCF, in a triple-zeta basis with diffuse functions (quadruple zeta for CCSD(T)), on ωB97X-D3(BJ) structures, with a shared spin–orbit shift and, unless the value is vertical, zero-point energy. A member may never have been made. Each ion has the lowest form that any start reached. Other isomers weren't searched for, and may lie lower. Thresholds of attachment aren't checked against measurements."], "members": [{"member": "e⁻ + HfCl → Hf + Cl⁻", "note": "In the reference determinant of B2GP-PLYP-D3(BJ), HfCl is a mixture of spins (⟨S²⟩ is 0.90, against 0.75 for a pure doublet), which makes B2GP-PLYP-D3(BJ) less sure. One determinant may give only part of the spin–orbit lowering of the free Hf, so thresholds that produce it may be too high.", "ωB97M-V": 1.49, "PBE0-D3(BJ)": 1.52, "r²SCAN-D4": 1.54, "B2GP-PLYP-D3(BJ)": 1.57, "CCSD(T)": 1.59}, {"member": "e⁻ + HfCl(OH) → Hf(OH) + Cl⁻", "ωB97M-V": 1.62, "PBE0-D3(BJ)": 1.57, "r²SCAN-D4": 1.7, "B2GP-PLYP-D3(BJ)": 1.73, "CCSD(T)": 1.67}, {"member": "e⁻ + HfCl(OH)2 → Hf(OH)2 + Cl⁻", "ωB97M-V": 1.45, "PBE0-D3(BJ)": 1.74, "r²SCAN-D4": 2.08, "B2GP-PLYP-D3(BJ)": 1.61, "CCSD(T)": 1.45}, {"member": "e⁻ + HfCl(OH)3 → Hf(OH)3 + Cl⁻", "ωB97M-V": 1.83, "PBE0-D3(BJ)": 1.78, "r²SCAN-D4": 1.79, "B2GP-PLYP-D3(BJ)": 1.87, "CCSD(T)": 1.82}], "agreement": {"margin": 0.05, "all methods": {"on_each_member's_sign": {"agree": 4, "disagree": 0}, "on_each_pair's_order": {"agree": 2, "disagree": 3, "too_close_to_tell": 1}}, "PBE0-D3(BJ) against ωB97M-V": {"on_each_member's_sign": {"agree": 4, "disagree": 0}, "on_each_pair's_order": {"agree": 2, "disagree": 1, "too_close_to_tell": 3}, "mean_difference": 0.055, "mean_absolute_difference_as_percent_of_the_mean_size": 6.6, "mean_absolute_difference_in_changes_between_members_as_percent_of_their_mean_size": 86.6}, "r²SCAN-D4 against ωB97M-V": {"on_each_member's_sign": {"agree": 4, "disagree": 0}, "on_each_pair's_order": {"agree": 3, "disagree": 2, "too_close_to_tell": 1}, "mean_difference": 0.18, "mean_absolute_difference_as_percent_of_the_mean_size": 12.5, "mean_absolute_difference_in_changes_between_members_as_percent_of_their_mean_size": 160.6}, "B2GP-PLYP-D3(BJ) against ωB97M-V": {"on_each_member's_sign": {"agree": 4, "disagree": 0}, "on_each_pair's_order": {"agree": 5, "disagree": 0, "too_close_to_tell": 1}, "mean_difference": 0.0975, "mean_absolute_difference_as_percent_of_the_mean_size": 6.1, "mean_absolute_difference_in_changes_between_members_as_percent_of_their_mean_size": 30.7}, "CCSD(T) against ωB97M-V": {"on_each_member's_sign": {"agree": 4, "disagree": 0}, "on_each_pair's_order": {"agree": 5, "disagree": 0, "too_close_to_tell": 1}, "mean_difference": 0.035, "mean_absolute_difference_as_percent_of_the_mean_size": 2.5, "mean_absolute_difference_in_changes_between_members_as_percent_of_their_mean_size": 29.9}}}, {"quantity": "the threshold at 0 K of dissociative ionisation, in eV", "methods_and_checks": ["A threshold is the least energy that an electron has to bring for the parts at rest, with no barrier or resonance calculated, and a negative one means that the step gives out energy. Single points in PySCF, in a triple-zeta basis with diffuse functions (quadruple zeta for CCSD(T)), on ωB97X-D3(BJ) structures, with a shared spin–orbit shift and, unless the value is vertical, zero-point energy. A member may never have been made. Each ion has the lowest form that any start reached. Other isomers weren't searched for, and may lie lower. The check that follows covers only the members that are marked as within it. On 16 measured thresholds of dissociative ionisation (of halomethanes, three hydrides and three carbonyls), ωB97M-V is off by a mean of 0.25 eV (2.1%), which passes the limit of 3% that was set beforehand, as do its trends."], "members": [{"member": "e⁻ + HfCl → Hf⁺ + Cl + 2 e⁻", "note": "The spin–orbit shift, which is only rough for a transition metal's ions, is 0.19 eV for this value. In the reference determinant of B2GP-PLYP-D3(BJ), HfCl is a mixture of spins (⟨S²⟩ is 0.90, against 0.75 for a pure doublet), which makes B2GP-PLYP-D3(BJ) less sure. Its own record has more doubts.", "ωB97M-V": 11.53, "PBE0-D3(BJ)": 11.62, "r²SCAN-D4": 11.66, "B2GP-PLYP-D3(BJ)": 11.58, "CCSD(T)": 11.55}, {"member": "e⁻ + HfCl(OH) → Hf(OH)⁺ + Cl + 2 e⁻", "note": "In ωB97M-V, Hf(OH)⁺ is a mixture of spins (⟨S²⟩ is 0.22, against 0.00 for a pure singlet), and no energy is corrected for that.", "ωB97M-V": 11.62, "PBE0-D3(BJ)": 11.51, "r²SCAN-D4": 11.65, "B2GP-PLYP-D3(BJ)": 11.68, "CCSD(T)": 11.69}, {"member": "e⁻ + HfCl(OH)2 → Hf(OH)2⁺ + Cl + 2 e⁻", "ωB97M-V": 11.7, "PBE0-D3(BJ)": 11.63, "r²SCAN-D4": 11.76, "B2GP-PLYP-D3(BJ)": 11.67, "CCSD(T)": 11.71}, {"member": "e⁻ + HfCl(OH)3 → Hf(OH)3⁺ + Cl + 2 e⁻", "ωB97M-V": 11.79, "PBE0-D3(BJ)": 11.72, "r²SCAN-D4": 11.82, "B2GP-PLYP-D3(BJ)": 11.8, "CCSD(T)": 11.79}], "agreement": {"margin": 0.05, "all methods": {"on_each_member's_sign": {"agree": 4, "disagree": 0}, "on_each_pair's_order": {"agree": 3, "disagree": 1, "too_close_to_tell": 2}}, "PBE0-D3(BJ) against ωB97M-V": {"on_each_member's_sign": {"agree": 4, "disagree": 0}, "on_each_pair's_order": {"agree": 4, "disagree": 1, "too_close_to_tell": 1}, "mean_difference": -0.04, "mean_absolute_difference_as_percent_of_the_mean_size": 0.7, "mean_absolute_difference_in_changes_between_members_as_percent_of_their_mean_size": 69.8}, "r²SCAN-D4 against ωB97M-V": {"on_each_member's_sign": {"agree": 4, "disagree": 0}, "on_each_pair's_order": {"agree": 5, "disagree": 0, "too_close_to_tell": 1}, "mean_difference": 0.0625, "mean_absolute_difference_as_percent_of_the_mean_size": 0.5, "mean_absolute_difference_in_changes_between_members_as_percent_of_their_mean_size": 38.4}, "B2GP-PLYP-D3(BJ) against ωB97M-V": {"on_each_member's_sign": {"agree": 4, "disagree": 0}, "on_each_pair's_order": {"agree": 5, "disagree": 0, "too_close_to_tell": 1}, "mean_difference": 0.0225, "mean_absolute_difference_as_percent_of_the_mean_size": 0.3, "mean_absolute_difference_in_changes_between_members_as_percent_of_their_mean_size": 36.0}, "CCSD(T) against ωB97M-V": {"on_each_member's_sign": {"agree": 4, "disagree": 0}, "on_each_pair's_order": {"agree": 5, "disagree": 0, "too_close_to_tell": 1}, "mean_difference": 0.025, "mean_absolute_difference_as_percent_of_the_mean_size": 0.2, "mean_absolute_difference_in_changes_between_members_as_percent_of_their_mean_size": 25.6}}}, {"quantity": "the threshold at 0 K of dissociative attachment, with the electron on what remains, in eV", "methods_and_checks": ["A threshold is the least energy that an electron has to bring for the parts at rest, with no barrier or resonance calculated, and a negative one means that the step gives out energy. Single points in PySCF, in a triple-zeta basis with diffuse functions (quadruple zeta for CCSD(T)), on ωB97X-D3(BJ) structures, with a shared spin–orbit shift and, unless the value is vertical, zero-point energy. A member may never have been made. Each ion has the lowest form that any start reached. Other isomers weren't searched for, and may lie lower. Thresholds of attachment aren't checked against measurements."], "members": [{"member": "e⁻ + HfCl(OH) → Hf(OH)⁻ + Cl", "note": "In ωB97M-V, Hf(OH)⁻ slid away from the electronic state that it started in.", "ωB97M-V": 5.36, "PBE0-D3(BJ)": 5.0, "r²SCAN-D4": 5.08, "B2GP-PLYP-D3(BJ)": 5.36, "CCSD(T)": 5.24}, {"member": "e⁻ + HfCl(OH)2 → Hf(OH)2⁻ + Cl", "ωB97M-V": 4.93, "PBE0-D3(BJ)": 5.0, "r²SCAN-D4": 5.17, "B2GP-PLYP-D3(BJ)": 4.98, "CCSD(T)": 4.82}, {"member": "e⁻ + HfCl(OH)3 → Hf(OH)3⁻ + Cl", "ωB97M-V": 4.97, "PBE0-D3(BJ)": 4.88, "r²SCAN-D4": 5.02, "B2GP-PLYP-D3(BJ)": 4.92, "CCSD(T)": 4.8}], "agreement": {"margin": 0.05, "all methods": {"on_each_member's_sign": {"agree": 3, "disagree": 0}, "on_each_pair's_order": {"agree": 1, "disagree": 1, "too_close_to_tell": 1}}, "PBE0-D3(BJ) against ωB97M-V": {"on_each_member's_sign": {"agree": 3, "disagree": 0}, "on_each_pair's_order": {"agree": 1, "disagree": 0, "too_close_to_tell": 2}, "mean_difference": -0.127, "mean_absolute_difference_as_percent_of_the_mean_size": 3.4, "mean_absolute_difference_in_changes_between_members_as_percent_of_their_mean_size": 100.0}, "r²SCAN-D4 against ωB97M-V": {"on_each_member's_sign": {"agree": 3, "disagree": 0}, "on_each_pair's_order": {"agree": 1, "disagree": 1, "too_close_to_tell": 1}, "mean_difference": 0.00333, "mean_absolute_difference_as_percent_of_the_mean_size": 3.7, "mean_absolute_difference_in_changes_between_members_as_percent_of_their_mean_size": 120.9}, "B2GP-PLYP-D3(BJ) against ωB97M-V": {"on_each_member's_sign": {"agree": 3, "disagree": 0}, "on_each_pair's_order": {"agree": 2, "disagree": 0, "too_close_to_tell": 1}, "mean_difference": 0.0, "mean_absolute_difference_as_percent_of_the_mean_size": 0.7, "mean_absolute_difference_in_changes_between_members_as_percent_of_their_mean_size": 23.3}, "CCSD(T) against ωB97M-V": {"on_each_member's_sign": {"agree": 3, "disagree": 0}, "on_each_pair's_order": {"agree": 2, "disagree": 0, "too_close_to_tell": 1}, "mean_difference": -0.133, "mean_absolute_difference_as_percent_of_the_mean_size": 2.6, "mean_absolute_difference_in_changes_between_members_as_percent_of_their_mean_size": 14.0}}}]}